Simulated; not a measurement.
{"formula": "W3Mo", "space_group": "Fm-3m", "property": "electron–phonon coupling and superconductivity", "method": {"name": "Harmonic phonons and their coupling to the electrons by linear response in PBEsol, with spin–orbit coupling, and then the isotropic Eliashberg equations, with an assumed μ* of 0.13, the conventional value (arXiv:cond-mat/9604124), which we take at the phonons' root mean square energy", "program": "dft", "known_error": "In our tests on 11 heavy superconductors it gave 0.4 to 3.4 times the measured transition temperatures, and typically 0.8 times."}, "notes": ["The mesh of phonons stands for a supercell 13 Å wide. The electrons' smearing of 0.4 eV, with which the phonons were calculated, can hide a weak charge-density wave. For the sums over the Fermi surface, the phonons and their coupling were interpolated onto a much denser mesh.", "A transition temperature of zero means that none was found down to 0.1 K.", "It's in PBEsol since the DFT code's linear response in r²SCAN doesn't take spin–orbit coupling."], "caution": "Some of these results are doubtful; see the notes after them.", "values": {"electron_phonon_coupling_lambda": 0.28, "lambda_by_the_element_that_moves": {"W": 0.21, "Mo": 0.06}, "three_lowest_branches_share_of_lambda_percent": 25, "most_strongly_coupled_share_of_the_zone_that_gives_half_of_lambda_percent": 40, "superconducting_temperature_K": 0.0, "superconducting_temperature_at_other_mu_star_K": {"0.10": 0, "0.16": 0}, "superconducting_temperature_anisotropic_K": 0.0, "sommerfeld_coefficient_with_phonon_enhancement_mJ_per_K2_per_mol_of_formula_units": 4.9, "states_of_both_spins_at_fermi_level_per_eV_per_atom": 0.41, "plasma_energy_eV": 6.8, "root_mean_square_fermi_speed_1e6_m_per_s": 0.82, "coupling_weighted_logarithmic_mean_phonon_energy_meV": 20, "coupling_weighted_root_mean_square_phonon_energy_meV": 22, "lambda_times_mean_square_phonon_energy_meV2": 130, "phonon_energy_below_which_half_of_lambda_lies_meV": 21, "highest_phonon_energy_meV": 31}, "structure": {"cell": {"a": 6.329}, "sites": [["W", "4a", 0, 0, 0], ["W", "8c", 0.25, 0.25, 0.25], ["Mo", "4b", 0.5, 0.5, 0.5]], "relaxed_in": "r²SCAN", "starting_structure": "a calculated one from the Open Quantum Materials Database"}, "ground_state": {"method": "r²SCAN", "program": "dft", "energy_above_hull_meV_per_atom": 2, "magnetic_order": "none"}, "notes_on_the_results": {"notes": ["The values aren't for the structure given, but for the one to which it relaxes again in PBEsol without spin–orbit coupling, where its volume is 1.5% smaller.", "The density of states is averaged over much less than 0.1 eV, and a mean over that range differs from it.", "With an eighth of the points on the mesh for the Fermi surface, λ comes out within 1%. The full mesh's density of states is within 3% of the converged one. There were 2 runs, in which the phonons' mesh, the k-points and the Fermi surface's mesh stood for supercells of the following widths. At 13, 40 and 98 Å, the Fermi surface wasn't well resolved, and λ was 0.29. The run at 13, 40 and 134 Å gave this result. The phonons' own mesh wasn't refined. The phonons were calculated directly at none of the wavevectors that would double the primitive cell, so an instability there could be missed."]}, "run_times": {"this_property": ["PBEsol single point (4 atoms, 5×5×5 k-mesh): 4 s on 4 vCPUs (AMD EPYC).", "PBEsol relaxation, 2 runs (4 atoms): 6 s (9×9×9 k-mesh, 5 steps) and 8 s (15×15×15 k-mesh, 4 steps) on 4 vCPUs (AMD EPYC).", "PBEsol+SOC DFPT electron–phonon coupling with its ground state, Boltzmann resistivity and Eliashberg equations, 2 runs (4 atoms, 9×9×9 k-mesh, 3×3×3 q-mesh): 26 min (22×22×22 fine k- and q-mesh) and 31 min (30×30×30 fine k- and q-mesh) on 60 vCPUs (Intel Xeon).", "Together these used 57 vCPU-hours."]}}